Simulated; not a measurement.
{"step": "BH3* + F* → BH2* + HF*", "covered_by": "F*, 8 in the cell, or 7.1 a nm²", "face": "Mo(110)", "about": "Part of a network of reactions for the thermal atomic layer deposition of Mo on itself. The slab was cut from the crystal at rev-vdW-DF2's lattice (a = 3.149 Å), and is 6.7 Å thick, with its lowest 50% of atoms held. In rev-vdW-DF2's tests of this slab with Cl, CO and an adatom, a finer k-mesh than the energies' moved an energy of adsorption by up to 0.03 eV (1.5%), a wider cell (where the site was the same) by 0.02 eV (0.8%), and more held layers by 0.02 eV (0.9%), where the percentages are of those energies' mean size. ", "method": "Plane-wave PAW DFT in our DFT code. rev-vdW-DF2 made the structures and vibrations, from starts that learned potentials proposed, and r²SCAN+rVV10, optB88-vdW and RPBE are single points on those structures. optB88-vdW is close kin to rev-vdW-DF2, so their agreement shows little. RPBE has no dispersion, so it binds large fragments too weakly, to the slab and to each other. A star marks what is adsorbed. Energies are electronic, with no zero-point energy unless they say so. PET-MAD ran with D3 dispersion. The slab is Mo64, with its lowest 32 atoms held, in a cell of 1.12 nm² by 22.5 Å, with a dipole correction. Its k-mesh is 2×2 shifted for structures and 3×3 for energies, which are extrapolated from a Gaussian smearing of 0.2 eV. Each energy had a search for lower electronic states. rev-vdW-DF2's also tested for a magnet, and the other methods have spin only where it found one. In a bond or a structure the slab's atoms are marked (s) and the layer's (l), and z is from the slab's highest atom under the layer alone. Atoms count as bonded within 1.22 times the sum of their covalent radii plus 0.1 Å, and hollows of different stacking aren't told apart. Wavenumbers are with the slab held still, so by the reduced mass the stretch of a bond to one of its atoms is too low, by up to about half where that atom is much the lighter. The layer is held still too, so the stretch of a heavy atom's bond to one of its light atoms can be several times too low. The layer's copies are spectators, and whatever the equation names is added to them. Every structure has that same count, which stay whole on the slab but are arranged anew, and its energy is taken against the layer alone, as its own search arranged it, which needn't be the lowest way. What is added can squeeze the spectators into the rest of a small cell, which can cost more than on a wide face at this coverage. Only a metal atom that is added, bare or in a complex, may bond to spectators, and not if one of its ligands is their like. Any other bond to one counts as another species, and so as another step. Whether such a layer would form, or last at a process's temperature, isn't tested here. Each reactant and product is at its lowest found, in a cell of its own with the whole layer.", "the_layer_alone_in_rev-vdW-DF2": {"copies_by_their_bonds": {"F to 2 Mo": 8}}, "search": "The learned potential PET-MAD began 18 scans and 40 guesses with the bonds half made, tried tops in 64 further arrangements of the spectators, and refined the lowest. DFT tried 3 of its lowest paths, and a lower one may exist. Moves between sites, of the spectators too, are taken to be faster than the step.", "known_errors": ["Against 15 barriers of small molecules on Ru, Rh, Ir and NiAl, derived from measurements (three are those of functionals that match molecular beams, one of them RPBE), the mean absolute error was 0.41 eV (46% of the mean size) in rev-vdW-DF2, 0.50 (55%) in r²SCAN+rVV10, 0.35 (39%) in optB88-vdW and 0.16 (18%) in RPBE. On average rev-vdW-DF2 put the 7 from the gas 0.56 eV (77%) too low, the 5 splittings on the surface 0.29 eV (31%) too low and the 3 recombinations 0.28 eV (22%) too high. In rev-vdW-DF2, 29 differences between them of over 0.2 eV (0.87 on average) were 58% off, and 86% had the right sign. So rev-vdW-DF2 missed our pass mark (0.2 eV and 25%, with differences under 50% off and 85% right in sign). RPBE met it. Trends between faces are barely tested. No measured case had a halogen, a precursor or a large ligand, or was on Mo or a silicide.", "That check is of clean faces. Among spectators only two values were checked, water's binding among O on Ru and CO's barrier to burning among O on Rh (with 0.44 of a layer, against the measured 0.5), and the mean absolute error was 0.18 eV (20% of the mean size) in rev-vdW-DF2, 0.33 (37%) in r²SCAN+rVV10, 0.18 (21%) in optB88-vdW and 0.27 (30%) in RPBE. These are too few for a pass.", "A lower arrangement may exist. A fragment that is no step's reactant has seldom had such a start.", "Of 161 random states and tops on covered faces, a search twice as long from another seed found one lower by over 0.1 eV for 29 (18%), by 1.12 eV at most, and only a higher one for 25. It found one for 1 of the 2 that had none.", "In 14 random cases with no spin in the narrower cells, VASP's r²SCAN+rVV10 gave the saddles' heights over their two ends within 0.008 eV of this program's on average (1.0% of their mean size), and 0.04 eV at worst."], "outcome": "The top is a saddle that was converged on DFT's forces, with a negative curvature along its mode. DFT relaxations from its two sides gave the structures before and after it. Those could stop at 0.05 eV/Å, so either may be a shelf and no true minimum.", "top_above_the_reactants_eV": {"covered": {"rev-vdW-DF2": 1.46, "r²SCAN+rVV10": 1.62, "optB88-vdW": 1.53, "RPBE": 1.3, "range": "0.32 eV, 22% of their mean size (0.16 eV without RPBE)"}, "clean": {"rev-vdW-DF2": 1.75, "r²SCAN+rVV10": 1.88, "optB88-vdW": 1.84, "RPBE": 1.61}}, "top_above_the_products_eV": {"covered": {"rev-vdW-DF2": 0.44, "r²SCAN+rVV10": 0.68, "optB88-vdW": 0.42, "RPBE": 0.29, "range": "0.39 eV, 85% of their mean size (0.26 eV without RPBE)"}, "clean": {"rev-vdW-DF2": 0.27, "r²SCAN+rVV10": 0.29, "optB88-vdW": 0.28, "RPBE": 0.34}}, "reaction_energy_eV": {"covered": {"rev-vdW-DF2": 1.02, "r²SCAN+rVV10": 0.94, "optB88-vdW": 1.1, "RPBE": 1.01, "range": "0.16 eV, 16% of their mean size (0.16 eV without RPBE)", "signs": "agree"}, "clean": {"rev-vdW-DF2": 1.48, "r²SCAN+rVV10": 1.59, "optB88-vdW": 1.56, "RPBE": 1.27}}, "rise_of_the_top_from_the_clean_face_eV": {"rev-vdW-DF2": 0.63, "r²SCAN+rVV10": 0.34, "optB88-vdW": 0.68, "RPBE": 0.97, "range": "0.63 eV, 96% of their mean size (0.34 eV without RPBE)", "signs": "agree"}, "rates": {"about": "By transition-state theory, at kT/h over the highest in free energy of the top and the two sides, with no tunnelling, diffusion or count of equivalent paths. Where two fragments meet, a constant is per site, and is to be multiplied by both coverages. The adsorbate's atoms vibrate harmonically on a rigid slab, with imaginary modes and those under 50 cm⁻¹ raised to that, which understates the entropy of what is loosely bound. They leave out the layer's own vibrations and the entropy of its arrangements.", "°C": [200, 300, 400], "forward": {"rev-vdW-DF2_zero_point_change_to_the_top_eV": -0.14, "rev-vdW-DF2_prefactor_over_the_top_at_300_°C_per_s": "3.3e+13", "log10_rate_constant_per_s": {"rev-vdW-DF2": [-0.6, 2.0, 3.8], "r²SCAN+rVV10": [-2.3, 0.5, 2.6], "optB88-vdW": [-1.3, 1.4, 3.3], "RPBE": [1.0, 3.3, 4.9], "range": [3.3, 2.8, 2.3], "range_without_RPBE": [1.7, 1.5, 1.2]}}, "backward": {"rev-vdW-DF2_zero_point_change_to_the_top_eV": -0.16, "rev-vdW-DF2_prefactor_over_the_top_at_300_°C_per_s": "1.4e+13", "log10_rate_constant_per_s": {"rev-vdW-DF2": [10.1, 10.7, 11.1], "r²SCAN+rVV10": [7.5, 8.6, 9.3], "optB88-vdW": [10.3, 10.8, 11.2], "RPBE": [11.7, 12.0, 12.2], "range": [4.2, 3.4, 2.9], "range_without_RPBE": [2.8, 2.2, 1.9]}}}, "in_rev-vdW-DF2": {"apart": {"BH3*": "B to 3 Mo; H to 1 Mo (×3)", "F*": "F to 2 Mo", "BH2*": "B to 4 Mo; H to 1 Mo (×2)", "HF*": "F to 1 Mo"}, "along_the_path": {"before": {"eV_against_the_top_on_the_structures_mesh": -1.32, "parting_B1–H2_Å": 1.31, "forming_H2–F5_Å": 2.23, "bonded": "B to 4 Mo; H to 1 Mo; H to 2 Mo; F to 3 Mo"}, "top": {"eV_against_the_top_on_the_structures_mesh": 0.0, "parting_B1–H2_Å": 1.89, "forming_H2–F5_Å": 1.17, "bonded": "B to 3 Mo; H to 1 Mo; F to 2 Mo"}, "after": {"eV_against_the_top_on_the_structures_mesh": -0.37, "parting_B1–H2_Å": 2.1, "forming_H2–F5_Å": 0.96, "bonded": "B to 4 Mo; H to 1 Mo; F to 1 Mo"}}, "at_the_top": {"bonds_to_the_slab_Å": {"B1–Mo(s)": [2.17, 2.39, 2.47], "H4–Mo(s)": [1.93], "F5–Mo(s)": [2.36, 2.45]}, "own_bonds_Å": {"B1–H3": 1.21, "B1–H4": 1.3, "H2–F5": 1.17}, "bader_charge_e": -0.95, "bader_charges_e": {"B1": 0.38, "H2": 0.35, "H3": -0.52, "H4": -0.49, "F5": -0.67}, "work_function_eV": {"the_layer_alone": 5.54, "with_it": 5.5}, "wavenumbers_cm-1": "887i 126 148 205 305 393 445 482 528 626 754 1029 1273 1876 2520", "to_the_nearest_spectators_Å": ["F5–F(l) 2.78", "F5–F(l) 2.80", "H4–F(l) 2.87"], "structure_Å": "B1 0.00 0.00 1.56; H2 -1.89 -0.04 1.65; H3 0.29 0.61 2.56; H4 -0.04 -1.27 1.81; F5 -3.01 0.06 1.97; Mo(s) -0.53 -1.34 -0.06; Mo(s) -1.39 1.16 -0.13; Mo(s) 1.39 1.16 -0.01; Mo(s) -3.35 -1.42 0.04; Mo(s) -4.13 1.07 0.15; F(l) -2.87 -2.70 1.64; F(l) -5.64 0.93 1.63; F(l) 1.83 -3.42 1.46"}}, "doubts": ["Some of these results are doubtful; see the notes after them."], "notes_on_the_results": {"doubts": ["In rev-vdW-DF2 1 of 5 starts of HF* didn't stay as they were. The lowest of those bonded to a spectator, or changed or pushed off one, 0.15 eV below the given state, which may be short-lived."]}, "run_times": ["a search for a fragment's layers with the learned potential PET-MAD (90 atoms): 5,253 s on 16 vCPUs (AMD EPYC).", "anneals by molecular dynamics, and relaxations with a learned potential, and not DFT (72 atoms): 98 s on one shared H100.", "relaxations with a learned potential, and not DFT (72 atoms): 1 s on one shared H100.", "rev-vdW-DF2 relaxation of a slab in our DFT code, 5 runs (72 atoms): 40 to 369 s each on 16 vCPUs (AMD EPYC, Intel Xeon).", "rev-vdW-DF2 single point on a slab in our DFT code, with a search for lower electronic states, 3 runs (72 to 77 atoms): 21 to 437 s each on 16 vCPUs (AMD EPYC, Intel Xeon).", "a search for a fragment's poses with the learned potential PET-MAD (68 atoms): 85 s on 16 vCPUs (AMD EPYC).", "a search for a step's saddles with the learned potential PET-MAD, 2 runs (69 to 77 atoms): 1,223 to 1,451 s each on 16 vCPUs (Intel Xeon).", "a search for a fragment's poses among spectators with the learned potential PET-MAD (76 atoms): 360 s on 16 vCPUs (Intel Xeon).", "rev-vdW-DF2 search for a saddle and its ends in our DFT code, with the learned potential PET-MAD choosing the steps (77 atoms): 1,088 s on 16 vCPUs (AMD EPYC).", "r²SCAN+rVV10 single point on a slab in our DFT code, with a search for lower electronic states, 2 runs (72 to 77 atoms): 111 to 213 s each on 16 vCPUs (AMD EPYC).", "optB88-vdW single point on a slab in our DFT code, with a search for lower electronic states, 2 runs (72 to 77 atoms): 48 to 55 s each on 16 vCPUs (AMD EPYC).", "RPBE single point on a slab in our DFT code, with a search for lower electronic states, 2 runs (72 to 77 atoms): 32 to 57 s each on 16 vCPUs (AMD EPYC).", "rev-vdW-DF2 force constants of an adsorbate by finite differences in our DFT code (77 atoms): 594 s on 16 vCPUs (Intel Xeon)."]}